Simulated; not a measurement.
{"formula": "MgGa4Al3", "space_group": "Pmma", "property": "optical response and colour of a metal", "method": {"name": "r²SCAN", "program": "dft", "known_error": "In our tests on 21 metals, its reflectance near 633 nm missed the measured one by 4 percentage points in the median, but by 19 to 28 in copper, TiN and AuAl₂, and in an earlier test by 38 in VN."}, "notes": ["The spectrum is that of independent particles, without local fields or spin–orbit coupling. The free electrons' damping isn't calculated, but taken as 0.1 eV. The transitions between bands are smeared by 0.1 eV, and their lifetimes, which would smooth peaks and dips, are left out.", "A reflectance is a flat surface's at normal incidence, and the colour is that of its mirror reflection in daylight. They and ε are means over polarisations. The film is free-standing and has that mean ε, and the sunlight is AM1.5G. The sphere is far smaller than the wavelength, and a value for a range is a mean over photon energy.", "The lowest plasmon is taken as the first energy at which ε₁ rises through zero with an ε₂ under 2, or under 5 if that zero is sharp. The strongest peak of energy loss can lie far higher. Over 8 eV ε₁ often grazes zero, so the plasmon can be many eV wide, and another zero could have counted. Its energy hasn't been tested against measurement."], "structure": {"cell": {"a": 9.437, "b": 5.932, "c": 4.884}, "sites": [["Mg", "2a", 0, 0, 0], ["Ga", "4h", 0, 0.2561, 0.5], ["Ga", "4k", 0.25, 0.2576, 0.1464], ["Al", "2b", 0, 0.5, 0], ["Al", "2e", 0.25, 0, 0.6298], ["Al", "2f", 0.25, 0.5, 0.6562]], "relaxed_in": "r²SCAN", "starting_structure": "a calculated one from the Alexandria database"}, "values": {"unscreened_plasma_energy_of_free_electrons_eV": 8.93, "least_unscreened_plasma_energy_over_polarisations_eV": 8.3, "polarisation_of_plasmon_and_onset": "along a", "lowest_plasmon_eV": 14.31, "interband_onset_eV": null, "reflectance_percent": {"450 nm": 92, "550 nm": 92, "633 nm": 91, "650 nm": 91}, "permittivity_at_633_nm": {"ε1": -58, "ε2": 22}, "interband_ε2": {"0.5 eV": 285, "0.75 eV": 150, "1 eV": 98, "1.25 eV": 63, "1.5 eV": 41, "2 eV": 19, "3 eV": 5.3, "5 eV": 1.1}, "plasmonic_quality_−ε1/ε2_at_633_nm": 2.7, "colour_CIELAB": {"L*": 97, "a*": 0, "b*": 0, "C*": 0}, "sunlight_absorbed_by_an_opaque_piece_percent": 8, "daylight_through_a_10_nm_film_percent": 8, "width_of_hyperbolic_range_eV": 0.0, "absorption_of_a_small_sphere_in_water_um2_per_um3": {"400 to 700 nm": 2.2, "700 to 1350 nm": 0.65}, "mean_interband_ε2_from_800_to_2500_nm": 112}, "ground_state": {"method": "r²SCAN", "program": "dft", "energy_above_hull_meV_per_atom": 115, "magnetic_order": "none"}, "notes_on_the_results": {"notes": ["The free electrons' plasma energy is 8.93 eV (9.4 along a, 9.0 along b and 8.3 along c). The plasmon is given for light polarised along a, where the crystal conducts best. With the transitions between bands, the lowest plasmon lies at 14.31 eV, where that polarisation's ε₁ rises through zero and ε₂, with the free electrons' part, is 0.05.", "For light polarised along a, the ε₂ of the transitions between bands is already over 1 at 0.3 eV, the lowest energy that is looked at, so no onset is given. A clear window, in which it stays under 1 just above the plasmon, is looked for only where the plasmon lies under 5 eV.", "The absorption of a small sphere of it in water has no strong, clear peak between 0.5 and 5 eV, but rises to 22 μm² per μm³ by 5 eV. The sphere's plasmon needs ε₁ near −3.5 and a small ε₂."]}, "run_times": {"this_property": ["r²SCAN single point with independent-particle optics (16 atoms, 240 k-points, 120-point k-mesh for the optics, 155 bands, k·p interpolation between the k-points): 65 s on 16 vCPUs (AMD EPYC)."]}}